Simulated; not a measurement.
{"formula": "Pb7Bi4Se13", "space_group": "C2/m", "property": "the gap in a hybrid whose exact exchange follows the crystal's screening at every distance", "method": {"name": "a range-separated dielectric-dependent hybrid, starting from the crystal as relaxed in r²SCAN+rVV10", "program": "dft", "run_in": "DD-RSH-CAM", "by_quantity": ["band gap: DD-RSH-CAM; without spin–orbit coupling, which may invert its bands"], "in_general": "DD-RSH-CAM (Chen et al., 2018, Phys. Rev. Materials 2, 073803) has full exact exchange at short range, and at long range a share 1/ε∞, by r²SCAN. Elements beyond Ni bring spin–orbit coupling, except beside some lanthanides. Zero-point motion is omitted. On 37 semiconductors without O or Cu, at measured cells, its mean error was 0.16 eV, and plain HSE06's 0.22. Many oxides' gaps are 0.5 to 1 eV too wide. The DFT code gives the permittivity, the screening and the levels. Our own scripts fit the range, and find the band edges, taking levels between the k-mesh's points from a like hybrid of shorter range.", "caveats": ["The real crystal has Pb and Bi partly mixed. This is an ordered model of it."]}, "caution": "Some of these results are doubtful; see the notes after them.", "values": {"band_gap_by_DD-RSH-CAM_in_eV": null, "excess_of_the_least_direct_gap_over_the_band_gap_by_DD-RSH-CAM_in_eV": null, "electronic_permittivity_by_r²SCAN": 16.11, "inverse_range_of_the_screening_in_Å⁻¹": 1.16}, "structure": {"cell": {"a": 14.072, "b": 4.229, "c": 23.654, "beta": 96.79}, "sites": [["Pb", "2a", 0, 0, 0], ["Pb", "4i", 0.1472, 0, 0.5414], ["Pb", "4i", 0.2611, 0, 0.2844], ["Pb", "4i", 0.4799, 0, 0.163], ["Bi", "4i", 0.2571, 0, 0.9138], ["Bi", "4i", 0.4407, 0, 0.6234], ["Se", "2d", 0, 0.5, 0.5], ["Se", "4i", 0.0784, 0, 0.6518], ["Se", "4i", 0.1207, 0, 0.1178], ["Se", "4i", 0.1514, 0, 0.8071], ["Se", "4i", 0.2082, 0, 0.408], ["Se", "4i", 0.3672, 0, 0.0402], ["Se", "4i", 0.3834, 0, 0.7314]], "relaxed_in": "r²SCAN+rVV10", "starting_structure": "a calculated one from the Materials Project"}, "notes_on_the_results": {"notes": ["The DFT code calculated the crystal as relaxed in r²SCAN+rVV10, with no atom moved, and made its orbitals self-consistent in the dielectric-dependent hybrid DD-RSH-CAM. Here its share of exact exchange falls from 100% at short range to 6.2% at long range, and the rest is PBE's. The share is half way down when two electrons are 0.41 Å apart.", "The share at long range is the inverse of the electronic permittivity, which by perturbation theory in r²SCAN is 16.1, the mean of the principal values 13.4, 16.7 and 18.3.", "The inverse range, μ = 1.16 Å⁻¹, is fitted to the screening, as calculated at 1596 wavevectors in the random-phase approximation on r²SCAN's bands.", "Band gap in DD-RSH-CAM, without spin–orbit coupling: 0.85 eV, direct, at the zone-boundary point k = (1, 0, −0.5). Here k is in the reciprocal axes of the conventional cell.", "The gap with the coupling isn't given. The coupling leaves r²SCAN with a gap of only 0.22 eV, so this calculation can't rule out that it inverts the bands, which this hybrid would misjudge."]}, "run_times": {"this_calculation": ["r²SCAN DFPT permittivity and Born charges with their ground state (24 atoms, 80 k-points, further k-points of its own for the field's response): 9.3 min on 16 vCPUs (Intel Xeon).", "RPA@r²SCAN dielectric matrix at one q-point with its ground state (24 atoms, 3 k-points, 2,915 empty bands, 100 eV screening cutoff): 5.7 min on 16 vCPUs (Intel Xeon).", "DD-RSH-CAM single point (24 atoms, 20 k-points): 7.1 min on 32 vCPUs (Intel Xeon).", "DD-RSH-CAM's screened stand-in single point with band energies (24 atoms, 20 k-points, bands at 7 k-points): 14 min on 32 vCPUs (Intel Xeon).", "r²SCAN+SOC single point with band energies (24 atoms, 24 k-points, with a search for the band edges over many further k-points): 54 s on 16 vCPUs (AMD EPYC).", "Together these used 15 vCPU-hours."]}}